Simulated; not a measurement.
{"formula": "K3CaNi2F9", "space_group": "P-3m1", "property": "band gap", "method": {"name": "HSE06, without phonons or spin–orbit coupling", "program": "dft", "known_error": "In our tests on 44 magnetic insulators of 3d metals, HSE06 missed the measured gap, mostly an edge of absorption, by 0.7 eV on average, and was usually too wide."}, "notes": ["Excitations within a partly filled d shell can absorb light far below this gap.", "The remaining notes are on the crystal's structure and ground state.", "r²SCAN+U can choose the wrong magnetic order, or give one to a crystal that really has none."], "structure": {"cell": {"a": 5.836, "c": 7.224}, "sites": [["K", "1a", 0, 0, 0], ["K", "2d", "1/3", "2/3", 0.3167], ["Ca", "1b", 0, 0, 0.5], ["Ni", "2d", "1/3", "2/3", 0.8423], ["F", "3e", 0.5, 0, 0], ["F", "6i", 0.1741, 0.8259, 0.6817]], "relaxed_in": "r²SCAN+U (U = 2.4 eV on Ni)", "starting_structure": "a calculated one from the Alexandria database"}, "values": {"band_gap_eV": 6.55, "gap_type": "indirect, but nearly direct", "valence_top_at": "L", "conduction_bottom_at": "K", "least_direct_gap_eV": 6.56, "least_direct_gap_at": "L", "sizes_of_the_largest_moments_within_atomic_spheres_μB": {"Ni": 1.75}}, "ground_state": {"method": "r²SCAN+U", "program": "dft", "energy_above_hull_meV_per_atom": 18, "band_gap_eV": 5.45, "magnetic_order": "antiferromagnetic"}, "run_times": {"this_property": ["HSE06 single point with band energies (15 atoms, 36 k-points, bands at 4 k-points, spin-polarised): 97 s on 16 vCPUs (Intel Xeon)."]}}